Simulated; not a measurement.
{"formula": "Ba2Pd2Si", "space_group": "Fdd2", "property": "band gap", "method": {"name": "HSE06, without phonons or spin–orbit coupling", "program": "dft", "known_error": "In our tests HSE06 closed several narrow gaps, of up to 0.3 eV, and an optical one of 0.75 eV. A zero can also be false where the real crystal has a lower symmetry."}, "caution": "The crystal's structure or ground state is in some doubt; see the notes after the results.", "values": {"band_gap_eV": 0.0}, "structure": {"cell": {"a": 10.798, "b": 15.46, "c": 6.207}, "sites": [["Ba", "16b", 0.0805, 0.2, 0], ["Pd", "16b", 0.0943, 0.1294, 0.4916], ["Si", "8a", 0, 0, 0.2948]], "relaxed_in": "r²SCAN", "starting_structure": "a guess, made by putting other elements into a structure that a learned potential had relaxed, and scaling its cell"}, "ground_state": {"method": "r²SCAN", "program": "dft", "energy_above_hull_meV_per_atom": 38, "band_gap_eV": 0.0, "magnetic_order": "none"}, "notes_on_the_results": {"notes": ["The valence and conduction bands overlap, by at least 0.03 eV.", "The remaining notes are on the crystal's structure and ground state.", "The ground state's bands, in r²SCAN, touch or overlap only slightly, and that functional can close a real gap."]}, "run_times": {"this_property": ["HSE06 single point with band energies (10 atoms, 75 k-points, bands at 11 k-points): 50 s on 16 vCPUs (AMD EPYC)."]}}